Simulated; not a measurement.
{"formula": "LuAgO2", "space_group": "R-3m", "property": "electric field gradients and quadrupole couplings", "method": {"name": "r²SCAN", "program": "dft", "known_error": "In our tests on 74 crystals, 83 quadrupole couplings of various elements lay typically 10% from the measured ones, and within 25% four times in five, though small ones can be far off."}, "notes": ["The gradients are for atoms at rest. Vzz is the tensor's principal value of largest size. A coupling is the size of eQVzz/h, for the isotope's tabulated quadrupole moment Q (Stone, IAEA, INDC(NDS)-0833, 2021).", "Spin–orbit coupling is left out, which can move the gradients at and beside Lu. In our tests it moved some heavy elements' by next to nothing, and Bi's in Bi₂Se₃ by over half.", "The remaining notes are on the crystal's structure and ground state.", "r²SCAN puts Cu's and Ag's filled d levels too high, so such a compound's gap is typically 0.8 to 1.5 eV too narrow, and can close."], "values": {"sites": {"Ag": {"Vzz_1e21_V_per_m2": -20.1, "asymmetry": 0.0}, "Lu": {"Vzz_1e21_V_per_m2": 23.0, "asymmetry": 0.0, "isotope": "175Lu", "quadrupole_coupling_size_MHz": 1937, "highest_NQR_line_MHz": 415}, "O": {"Vzz_1e21_V_per_m2": 5.71, "asymmetry": 0.0, "Vzz_axis": "along c (towards a neighbouring Ag)", "isotope": "17O", "quadrupole_coupling_size_MHz": 3.53, "highest_NQR_line_MHz": 1.06}}}, "structure": {"cell": {"a": 3.4, "c": 18.7}, "sites": [["Ag", "3a", 0, 0, 0], ["Lu", "3b", 0, 0, 0.5], ["O", "6c", 0, 0, 0.1106]], "relaxed_in": "r²SCAN", "starting_structure": "a calculated one from the Materials Project"}, "ground_state": {"method": "r²SCAN", "program": "dft", "energy_above_hull_meV_per_atom": 0, "magnetic_order": "none"}, "notes_on_the_results": {"notes": ["By Löwdin's projections, O's p orbital along the axis of Vzz holds 1.61 electrons, and the two across it 1.72 each on average. These counts move charge from anions to cations, so they compare only between sites with like neighbours, and to about 0.03 electron. In our tests an imbalance of under 0.2 electron followed the gradient poorly."]}, "run_times": {"this_property": ["r²SCAN single point with electric field gradients (4 atoms, 722 k-points): 8 s on 4 vCPUs (AMD EPYC).", "r²SCAN single point (4 atoms, 722 k-points): 7 s on 4 vCPUs (AMD EPYC).", "Together these used 60 vCPU-seconds."]}}